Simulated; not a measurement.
{"formula": "AlTi4N3", "space_group": "P6_3/mmc", "property": "the elastic constants, and the bulk, shear and Young's moduli", "method": {"name": "small strains, starting from the crystal as relaxed in BEEF-vdW", "program": "VASP 6.6.1", "run_in": "BEEF-vdW", "as_run": ["VASP strained the relaxed crystal, in BEEF-vdW."], "in_general": "The cell is strained slightly along each independent direction, its atoms are relaxed, and the elastic constants are read from the stresses, in the ground state's own method and magnetic order. The moduli are Hill's means for a dense polycrystal at 0 K. They say how a perfect crystal gives at first, and nothing of when it yields or breaks. Our DFT code, VASP or ABINIT gives the forces and stresses, and our own scripts fit the constants to them. Outside our DFT code they also relax the atoms, and they correct VASP's stress for its cutoff."}, "notes": ["VASP strained the relaxed crystal, in BEEF-vdW."], "values": {"bulk_modulus_in_GPa": 198, "shear_modulus_in_GPa": 151, "Young's_modulus_in_GPa": 360}, "structure": {"cell": {"a": 2.993, "c": 23.486}, "sites": [["Al", "2c", "1/3", "2/3", 0.25], ["Ti", "4e", 0, 0, 0.1546], ["Ti", "4f", "1/3", "2/3", 0.054], ["N", "2a", 0, 0, 0], ["N", "4f", "1/3", "2/3", 0.6055]], "relaxed_in": "BEEF-vdW", "starting_structure": "a measured one from the Crystallography Open Database"}, "notes_on_the_results": {"notes": ["Elastic constants in GPa (atoms relaxed under strains of about 2%, x along a and y in the plane of a and b): C₁₁ = 401, C₁₂ = 101, C₁₃ = 103, C₃₃ = 367, C₄₄ = 158.", "A polycrystal, by Hill's mean: bulk modulus 198 GPa, shear modulus 151 GPa, Young's modulus 360 GPa, Poisson's ratio 0.20."]}, "run_times": {"this_calculation": ["The learned potential PET-OMat, finite-difference Hessian to precondition DFT's relaxation, 4 runs (16 atoms): 10 to 12 s each on 4 vCPUs (AMD EPYC), summing to 44 s.", "VASP, BEEF-vdW relaxation in a fixed cell for the elastic constants, 4 runs (16 atoms, 1,083 k-points): from 8.3 min to 1.8 h (both of those: 3 steps) on 32 vCPUs, summing to 2.8 h.", "Together these used 89 vCPU-hours."]}}